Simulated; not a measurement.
{"material": "amorphous Ga₄₅In₄₀Sn₁₅ oxide", "family": "amorphous oxide semiconductors", "design": {"base": "Ga", "second": "Sn", "second_percent": 15, "third": "In", "third_percent": 40, "fourth": null, "fourth_percent": 0}, "nominal_atomic_percent": {"Ga": 17.48, "In": 15.53, "O": 61.17, "Sn": 5.83}, "method": "The learned potential PET-MAD-S 1.6 cooled 6 melts of about 103 atoms (starting temperature 3100 to 3500 K) at 67 to 220 K/ps, with its pressure corrected to DFT's, to 45% of their starting temperature, and then to 300 K in a few ps. r²SCAN+rVV10 then relaxed each glass's atoms and volume at 0 K. Springs kept the hot anions from pairing. So fast a quench leaves more disorder than a real glass has, and the composition may really crystallise or unmix. VASP then calculated the cells in r²SCAN+rVV10 at one k-point, without spin. A cell counts as relaxed if no force is over 0.15 eV/Å. A learned potential proposes how the ions follow a strain or a field, and directions in which it slides are pinned. That can leave one cell's modulus a fifth too high. The moduli are Voigt's averages, an upper bound. Neighbours are counted within 1.32 times the cation's usual distance to its three nearest anions, and their means are over the cations. The mean bond length averages each kind of bond's median. The formation energy is from the elements' crystals and molecules, whose runs had their own cutoff and k-meshes, with no correction. The electrons' responses are plain r²SCAN's. ε∞ is from our DFT code, by perturbation theory on a 3×3×3 mesh, with the cells as VASP had relaxed them. The ions' part of κ is VASP's, with Born charges from a finite field at one k-point. The spectrum is VASP's, of independent electrons on a 3×3×3 mesh, with the empty bands raised by HSE06's shift. Tauc's line is fitted where α is 30,000 to 200,000 per cm, and no gap is given where it ends well below the cells' lowest transitions. The index is at 633 nm, from our DFT code's ε∞, with that spectrum's dispersion.", "check_against_measurements": {"summary": "Against measurements on dense films and bulk glasses of oxides and oxynitrides, this method's mean error, and its root-mean-square error in a change, were: density 1% low and 5% (45 cases); Young's modulus 18% low and 21% (29 cases); index 1% high and 3% (34 cases); dielectric constant κ 3% low and 37% (76 cases); Tauc gap 13% low and 23% (31 cases, and 1 with no value). Over amorphous materials of all sorts, they were 1% high and 2% for 50 bond lengths, and 1% high and 13% for 53 coordination numbers. No formation energy or thermal conductivity was compared. Those cases had ε∞ from VASP's finite field at one k-point, so the index and κ with our DFT code's ε∞ haven't been compared with measurements.", "properties": {"density": {"bar": "met", "least_change_taken_as_resolved": "12%"}, "Young's modulus": {"bar": "missed, with an error in a change of 21% (23% among films), against a bar of 11% and 64% for predicting no change", "least_change_taken_as_resolved": "26%"}, "refractive index": {"bar": "missed, with an error in a change of 4.1% among films, against a bar of 3.5% and 19% for predicting no change", "least_change_taken_as_resolved": "7%"}, "dielectric constant κ": {"bar": "missed, with an error in a change of 37% (45% among films), against a bar of 15% and 90% for predicting no change", "least_change_taken_as_resolved": "57%"}, "mean bond length": {"bar": "missed, with an error in a change of 2.7% among films, against a bar of 2% and 22% for predicting no change", "least_change_taken_as_resolved": "4%"}, "mean coordination number": {"bar": "missed, with an error in a change of 13% (15% among films), against a bar of 10% and 69% for predicting no change", "least_change_taken_as_resolved": "17%"}}}, "density_g_per_cm3": {"mean": 6.116, "standard_error": 0.019, "cells": 6}, "youngs_modulus_gpa": {"mean": 115.303, "standard_error": 2.549, "cells": 6}, "refractive_index": {"mean": 2.058, "standard_error": 0.008, "cells": 4}, "static_dielectric_constant": {"mean": 14.033, "standard_error": 0.47, "cells": 4}, "mean_coordination": {"mean": 5.142, "standard_error": 0.025, "cells": 6}, "mean_bond_length_angstrom": {"mean": 2.032, "standard_error": 0.001, "cells": 6}, "formation_energy_ev_per_atom": {"mean": -1.873, "standard_error": 0.004, "cells": 6}, "reuss_lower_bound_on_youngs_modulus_gpa": 107.771, "neighbours": {"Ga": {"O": {"number": 4.5, "median_distance_angstrom": 1.882}}, "In": {"O": {"number": 5.646, "median_distance_angstrom": 2.157}}, "O": {"Ga": {"number": 1.286, "median_distance_angstrom": 1.882}, "In": {"number": 1.434, "median_distance_angstrom": 2.157}, "Sn": {"number": 0.545, "median_distance_angstrom": 2.056}}, "Sn": {"O": {"number": 5.722, "median_distance_angstrom": 2.056}}}, "notes_on_the_results": {"remarks": ["1 of the 6 melts showed Bragg peaks at first, and ended amorphous only when cooled again, faster.", "HSE06's highest filled and lowest empty levels at Γ, which may be a defect's, lie 2.48, 2.70, 2.72, 2.49 eV apart in the cells. It puts the six levels on each side of the gap 1.14 eV further apart, on average, than r²SCAN does.", "No Tauc gap is given, since the fitted line ends below the cells' lowest transitions.", "The cells' own indices are 2.080, 2.040, 2.057, 2.057, and those cells' mean density is 6.125 g/cm³."]}, "run_times": ["r²SCAN response to a field in our DFT code, 4 runs (103 atoms): 28 to 32 s each on one H100."]}